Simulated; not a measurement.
{"formula": "Rb5I3Br2", "space_group": "C2/m", "property": "orbital make-up of the electronic states", "method": {"name": "r²SCAN+rVV10, with Löwdin's projections of the states", "program": "our DFT code", "known_error": "In our tests on 61 crystals, our DFT code and VASP agreed within 0.05 eV on a centre and 1 point on a share nine times in ten, but another choice of orbitals often changes a share by 10 to 60% of itself, and typically moves a centre by 0.1 eV, or by 0.3 for an early metal's d and 0.7 for a metal's p."}, "notes": ["Our DFT code projects the states on free atoms' orbitals, made orthogonal by Löwdin's method, and our own script averages over energy, so counts and shares are approximate.", "A shell's centre is the mean energy of the middle 80% of its filled states, over all its element's atoms, and its marks are the means around their 10% and 90% points. Its count includes its share of the bonds, so a formally empty shell has one too.", "Energies are from the valence-band top, and states are counted down to −17 eV. A shell may have gaps between its marks, so its centre is a mean and needn't be a level. Weight in a distant band can pull a mark far out, and the centre too.", "The shares of the highest filled and the lowest empty state are means over any states that are degenerate with them. Those within 0.3 eV can differ, since a flatter band nearby can outweigh that state.", "These states are calculated without spin–orbit coupling, which would split Br 4p, I 5p and Rb 4p.", "The remaining notes are on the crystal's structure and ground state.", "The gap of a halide in r²SCAN+rVV10 is typically 25 to 35% too narrow, by our tests.", "With spin–orbit coupling a gap in r²SCAN+rVV10 is usually too narrow, so it needn't be nearer the real one than the gap without."], "caution": "Some of these results are doubtful; see the notes after them.", "structure": {"cell": {"a": 16.667, "b": 5.039, "c": 12.332, "beta": 119.51}, "sites": [["Rb", "2a", 0, 0, 0], ["Rb", "4i", 0.1955, 0, 0.8162], ["Rb", "4i", 0.4039, 0, 0.6118], ["I", "2c", 0, 0, 0.5], ["I", "4i", 0.2071, 0, 0.2971], ["Br", "4i", 0.4022, 0, 0.0944]], "relaxed_in": "r²SCAN+rVV10", "starting_structure": "a calculated one from the Alexandria database"}, "values": {"filled_shells": {"Rb 4p": {"electrons_per_atom": 6.0, "centre_eV": -9.36, "lower_mark_eV": -9.4, "upper_mark_eV": -9.2}, "I 5p": {"electrons_per_atom": 5.7, "centre_eV": -0.44, "lower_mark_eV": -0.9, "upper_mark_eV": -0.2}, "Br 4p": {"electrons_per_atom": 5.8, "centre_eV": -0.98, "lower_mark_eV": -1.2, "upper_mark_eV": -0.7}}, "shares_within_0.3_eV_of_the_valence_band_top_percent": {"I 5p": 96, "Br 4p": 2, "the rest": 2}, "shares_within_0.3_eV_of_the_conduction_band_bottom_percent": {"I 5p": 2, "Br 4p": 1, "the rest": 98}, "shares_of_the_highest_filled_state_percent": {"I 5p": 97, "Br 4p": 2, "the rest": 1}, "shares_of_the_lowest_empty_state_percent": {"the rest": 100}}, "ground_state": {"method": "r²SCAN+rVV10", "program": "our DFT code", "energy_above_hull_meV_per_atom": 7, "magnetic_order": "none"}, "notes_on_the_results": {"notes": ["The highest energy at which Rb 4p holds most of the states is −9.10 eV, and the next band begins 7.70 eV above that.", "The rest of the states lies in shells that aren't named, such as most elements' outer s, or in no orbital, as between the atoms. At the conduction-band bottom it is so large that the named shells are a poor description. Most metals' empty p shells aren't projected on, so their neighbours' counts and shares take in part of that weight."]}, "run_times": {"this_property": ["Our DFT code, r²SCAN+rVV10 single point with density of states (10 atoms, 6×6×6 k-mesh, 12×12×12 k-mesh for the density of states): 1.9 min on 16 vCPUs (Intel Xeon)."]}}